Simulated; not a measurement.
{"formula": "Sr2Sn(Se4)(OH)6·6H2O", "space_group": "P-1", "property": "band gap", "method": {"name": "HSE06, without phonons or spin–orbit coupling, but for the values that name the coupling", "program": "dft", "known_error": "In our tests on 150 semiconductors to which it gave 1 to 4 eV, HSE06 missed the measured gap by 0.3 eV on average, and was up to about 1 eV too narrow in ionic ones."}, "notes": ["The change that spin–orbit coupling makes to the gap is from HSE06 made self-consistent with it.", "Coordinates of k are in the reciprocal axes of the conventional cell."], "values": {"band_gap_eV": 1.47, "gap_type": "indirect", "valence_top_at": "Γ", "conduction_bottom_at": "zone-boundary point k = (0.5, −0.5, 0)", "least_direct_gap_eV": 1.57, "least_direct_gap_at": "zone-boundary point k = (0.5, −0.5, 0)", "band_gap_with_spin_orbit_eV": 1.46, "least_direct_gap_with_spin_orbit_eV": 1.56}, "structure": {"cell": {"a": 5.903, "b": 8.368, "c": 9.376, "alpha": 96.87, "beta": 104.98, "gamma": 110.17}, "sites": [["Sr", "2i", 0.3358, 0.7035, 0.9626], ["Sn", "1a", 0, 0, 0], ["O", "2i", 0.1266, 0.8437, 0.1278], ["O", "2i", 0.1446, 0.6363, 0.665], ["O", "2i", 0.1592, 0.4954, 0.1374], ["O", "2i", 0.2583, 0.9888, 0.8928], ["O", "2i", 0.2895, 0.2256, 0.142], ["O", "2i", 0.3052, 0.3822, 0.8575], ["H", "2i", 0.0126, 0.3559, 0.3925], ["H", "2i", 0.1337, 0.2997, 0.8531], ["H", "2i", 0.2176, 0.9053, 0.2329], ["H", "2i", 0.2049, 0.9813, 0.7845], ["H", "2i", 0.2235, 0.3997, 0.1384], ["H", "2i", 0.2377, 0.5644, 0.2417], ["H", "2i", 0.2529, 0.6586, 0.6009], ["H", "2i", 0.3159, 0.2311, 0.2501], ["H", "2i", 0.3081, 0.3681, 0.7531], ["Se", "2i", 0.215, 0.0087, 0.5155], ["Se", "2i", 0.4105, 0.3062, 0.5212]], "relaxed_in": "r²SCAN+rVV10", "starting_structure": "a calculated one from the Materials Project"}, "ground_state": {"method": "r²SCAN+rVV10", "program": "dft", "energy_above_hull_meV_per_atom": 0, "band_gap_eV": 0.81, "band_gap_with_spin_orbit_eV": 0.8, "magnetic_order": "none"}, "run_times": {"this_property": ["HSE06 single point with band energies (37 atoms, 48 k-points, bands at 4 k-points): 64 s on 32 vCPUs (AMD EPYC).", "HSE06 single point with band energies (37 atoms, 12 k-points, bands at 1 k-point): 35 s on 16 vCPUs (AMD EPYC).", "HSE06+SOC single point with band energies (37 atoms, 12 k-points, bands at 1 k-point): 1.8 min on 32 vCPUs (AMD EPYC).", "Together these used 1.7 vCPU-hours."]}}